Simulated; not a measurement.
{"formula": "Am2Zr2O7", "space_group": "Fd-3m", "property": "Bader charges", "method": {"name": "r²SCAN, with Bader's analysis of the density", "program": "our DFT code", "known_error": "In our tests on over 100 crystals, our DFT code's and VASP's mean charges of an element differed by 0.01 e in the median, and by about 0.3 e at most, in perchlorates, where our DFT code's match a calculation with all the electrons."}, "notes": ["Sites are numbered by element in the order of the structure's list, and are given only where an element's atoms differ by 0.05 e or more.", "A Bader charge is not an oxidation state: in a salt it's usually smaller, and in an alloy it also counts how the atoms share the space.", "Our own script averages the atoms' charges, and gives any maximum of the density on a bond between two like atoms of a non-metal or metalloid to those atoms.", "The values leave out spin–orbit coupling.", "The remaining notes are on the crystal's structure and ground state.", "Nearly all the compounds of Am from which the hull is built are copies of like elements' compounds, so a missing competing phase is likelier than usual.", "A partly filled 5f shell has several states in r²SCAN, and a calculation can end in one that is up to 0.1 eV per atom above the lowest, with another gap and another ranking of the magnetic orders. In our tests against measurement, r²SCAN bound trivalent americium too weakly, by about 0.8 eV for each Am atom, and tetravalent by 0.4. So it can make americium divalent where it really isn't.", "The ground state's moments on americium are the spins alone, without the orbital moments that spin–orbit coupling brings. In trivalent americium, the usual kind, the orbital moment cancels the spin, so americium may really have no moment.", "r²SCAN puts the filled 5f levels of americium too high and the empty ones too low, so the real gap may be much wider than r²SCAN's, as it was by 1.5 to 2 eV in our tests of three dioxides.", "The ground state's two gaps alone don't show whether spin–orbit coupling has inverted the bands.", "With spin–orbit coupling a gap in r²SCAN is usually too narrow, unless the bands are inverted, so it needn't be nearer the real one than the gap without.", "r²SCAN can choose the wrong magnetic order, or give one to a crystal that really has none."], "structure": {"origin_choice": 2, "cell": {"a": 10.66}, "sites": [["Am", "16c", 0, 0, 0], ["Zr", "16d", 0.5, 0.5, 0.5], ["O", "8a", 0.125, 0.125, 0.125], ["O", "48f", 0.4145, 0.125, 0.125]], "relaxed_in": "r²SCAN", "starting_structure": "a guess, made by putting other elements into another crystal's structure, with its cell estimated from like compounds, by learned potentials and a fit to DFT's volumes"}, "values": {"mean_charges_e": {"Am": 2.11, "Zr": 2.68, "O": -1.37}, "charges_of_unlike_sites_e": {"O1": -1.32, "O2": -1.38}, "mean_basin_volumes_Å3": {"Am": 17.6, "Zr": 10.1, "O": 13.7}}, "ground_state": {"method": "r²SCAN", "program": "our DFT code", "energy_above_hull_meV_per_atom": 0, "magnetic_order": "ferromagnetic"}, "run_times": {"this_property": ["Our DFT code, r²SCAN single point with Bader charges (22 atoms, 128 k-points, spin-polarised): 1.7 min on 4 vCPUs (Intel Xeon)."]}}